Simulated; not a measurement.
{"formula": "La3SnAs", "space_group": "Pnma", "property": "electric field gradients and quadrupole couplings", "method": {"name": "r²SCAN+rVV10", "program": "dft", "known_error": "In our tests on 74 crystals, none a known magnet or with a U, 83 quadrupole couplings lay typically 10% from the measured ones, but small ones can be far off, and in four salts with nearly degenerate d orbitals Fe's Mössbauer splittings were mostly 1.6 to 3 times too large."}, "notes": ["The gradients are for atoms at rest. Vzz is the tensor's principal value of largest size. A coupling is the size of eQVzz/h, for the isotope's tabulated quadrupole moment Q (Stone, IAEA, INDC(NDS)-0833, 2021). A site's number counts its element's sites in the structure's order.", "Spin–orbit coupling is left out, which can move the gradients at and beside Sn. In our tests it moved some heavy elements' by next to nothing, and Bi's in Bi₂Se₃ by over half.", "At La1, La2, La3 and Sn, a coarser mesh of k-points may change the gradient by up to a quarter, or by 0.04 × 10²¹ V/m² where it is small.", "The gradients are those of the magnetic state, whose order, uneven filling of the orbitals or slight distortion can give a site a gradient or an asymmetry that the structure's symmetry forbids. Where it makes a site's atoms differ, the largest is given. An NQR line leaves out the hyperfine field of that order, which would split it."], "caution": "Some of these results are doubtful; see the notes after them.", "values": {"sites": {"La1": {"Vzz_1e21_V_per_m2": 4.77, "asymmetry": 0.92, "isotope": "139La", "quadrupole_coupling_size_MHz": 23.7, "highest_NQR_line_MHz": 4.62}, "La2": {"Vzz_1e21_V_per_m2": 18.3, "asymmetry": 0.42, "isotope": "139La", "quadrupole_coupling_size_MHz": 91.0, "highest_NQR_line_MHz": 19.1}, "La3": {"Vzz_1e21_V_per_m2": 4.78, "asymmetry": 0.87, "isotope": "139La", "quadrupole_coupling_size_MHz": 23.8, "highest_NQR_line_MHz": 4.69}, "Sn": {"Vzz_1e21_V_per_m2": -4.38, "asymmetry": 0.99}, "As": {"Vzz_1e21_V_per_m2": 5.78, "asymmetry": 0.31, "Vzz_axis": "at 83° to its shortest bond (to La)", "isotope": "75As", "quadrupole_coupling_size_MHz": 43.4, "highest_NQR_line_MHz": 22.1}}}, "structure": {"cell": {"a": 8.683, "b": 4.575, "c": 16.091}, "sites": [["La", "4c", 0.0177, 0.25, 0.1086], ["La", "4c", 0.1391, 0.25, 0.5288], ["La", "4c", 0.3217, 0.25, 0.7792], ["Sn", "4c", 0.4014, 0.25, 0.1818], ["As", "4c", 0.1932, 0.25, 0.9473]], "relaxed_in": "r²SCAN+rVV10", "starting_structure": "a calculated one from the Alexandria database"}, "ground_state": {"method": "r²SCAN+rVV10", "program": "dft", "energy_above_hull_meV_per_atom": 45, "magnetic_order": "ferromagnetic", "kind_of_order_is_decided_in_this_method": false}, "notes_on_the_results": {"notes": ["By Löwdin's projections, As's p orbital along the axis of Vzz holds 1.25 electrons, and the two across it 1.28 each on average. These counts move charge from anions to cations, so they compare only between sites with like neighbours, and to about 0.03 electron. In our tests an imbalance of under 0.2 electron followed the gradient poorly.", "Where the asymmetry is near 1, Vzz's sign and axis say little.", "The remaining notes are on the crystal's structure and ground state.", "DFT often gives a metal weak moments that the real one lacks, so this one's may not be real."]}, "run_times": {"this_property": ["r²SCAN+rVV10 single point with electric field gradients, 2 runs (20 atoms, spin-polarised): 2.8 min (300 k-points) and 2.9 min (162 k-points) on 16 vCPUs.", "r²SCAN+rVV10 single point (20 atoms, 162 k-points, spin-polarised): 3.7 min on 16 vCPUs (Intel Xeon).", "Together these used 2.5 vCPU-hours."]}}